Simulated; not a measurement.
{"formula": "MgAg6Zn12", "space_group": "R-3m", "property": "Bader charges", "method": {"name": "r²SCAN, with Bader's analysis of the density", "program": "our DFT code", "known_error": "In our tests on over 100 crystals, our DFT code's and VASP's mean charges of an element differed by 0.01 e in the median, and by about 0.3 e at most, in perchlorates, where our DFT code's match a calculation with all the electrons."}, "notes": ["A Bader charge is not an oxidation state: in a salt it's usually smaller, and in an alloy it also counts how the atoms share the space.", "Our own script averages the atoms' charges, and gives any maximum of the density on a bond between two like atoms of a non-metal or metalloid to those atoms.", "Electrons between the atoms, as in an electride, count as an atom's unless the density has a maximum there."], "values": {"mean_charges_e": {"Mg": 1.58, "Ag": -0.38, "Zn": 0.06}, "mean_basin_volumes_Å3": {"Mg": 5.7, "Ag": 19.2, "Zn": 14.7}}, "structure": {"cell": {"a": 10.635, "c": 9.099}, "sites": [["Mg", "3a", 0, 0, 0], ["Ag", "18h", 0.089, 0.911, 0.7481], ["Zn", "18f", 0.2628, 0, 0], ["Zn", "18h", 0.1334, 0.8666, 0.4537]], "relaxed_in": "r²SCAN", "starting_structure": "a calculated one from the Alexandria database"}, "ground_state": {"method": "r²SCAN", "program": "our DFT code", "energy_above_hull_meV_per_atom": 48, "magnetic_order": "none"}, "run_times": {"this_property": ["Our DFT code, r²SCAN single point with Bader charges (19 atoms, 7×7×7 k-mesh): 19 s on 16 vCPUs (Intel Xeon)."]}}